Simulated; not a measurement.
{"formula": "MnRhTeO6", "space_group": "P-31c", "property": "lattice thermal conductivity", "of": {"temperature_K": 300}, "method": {"name": "the phonons' Boltzmann equation with three-phonon, four-phonon and isotope scattering but none by electrons or spins, and wave-like tunnelling between branches, on forces from r²SCAN+U", "program": "The DFT code, phono3py 4.13 and FourPhonon 1.3, with our own scripts for the force constants", "known_error": "In our test on six metals, against the lattice's part in published calculations that have the electrons' scattering, three came within 15% and three were about 2 to 4 times too high, and four carbides and nitrides that we checked for their high values were 4 to 9 times too high."}, "notes": ["The conductivity is a mean over directions, for the perfect lattice as it is at 0 K, whether or not that survives to this temperature.", "The force constants were fitted to the forces in 78 randomly displaced supercells, without the long-range forces of Born charges, which need a gap.", "The forces are those of the ferrimagnetic state that was calculated, at 0 K. Heat that the spins carry is left out, and so is their scattering of phonons. That scattering would lower the lattice's part, above all where the spins are disordered.", "The strongest bonds set the cubic forces' share, which says little of a loosely held atom.", "The carriers' medians are weighted by the heat that each mode carries, and that of the free path needn't be the product of the other two. These medians follow whichever modes still carry the heat, so more scattering can raise them.", "The carriers' speed along a direction is only its part that way, and the figures that name no direction are of the mean.", "Branches are counted from the lowest at each wavevector.", "The phonons' mesh has 405 wavevectors, and a listed mode's share of the heat is that of all its equivalent wavevectors together. The modes nearest Γ also stand for the longer waves that the mesh misses, so their shares, and those of the lowest frequencies, depend on the mesh.", "Tunnelling between branches is in the conductivity, and is left out of the shares of the heat and of the medians.", "The crystal is taken as perfectly ordered, and any mixing of its elements on one kind of site, as in a solid solution, would usually lower the conductivity, and greatly if their masses differ widely.", "The heat capacity and the diffusivity too are the vibrations' alone.", "The supercells' electrons are smeared by 0.2 eV, which weakens any anomaly that comes from the Fermi surface.", "Wavevectors q are in the reciprocal axes of the conventional cell.", "The values leave out spin–orbit coupling.", "The remaining notes are on the crystal's structure and ground state.", "The magnetic orders were compared without spin–orbit coupling, which is strong on Rh, and can change which is lowest.", "r²SCAN+U can choose the wrong magnetic order, or give one to a crystal that really has none."], "caution": "Some of these results are doubtful; see the notes after them.", "structure": {"cell": {"a": 5.114, "c": 9.011}, "sites": [["Mn", "2b", 0, 0, 0], ["Rh", "2c", "1/3", "2/3", 0.25], ["Te", "2d", "2/3", "1/3", 0.25], ["O", "12i", 0.0075, 0.3564, 0.6321]], "relaxed_in": "r²SCAN+U (U = 1.7 eV on Mn)", "starting_structure": "a calculated one from the Alexandria database"}, "values": {"conductivity_W_per_m_K": 10, "conductivity_by_axis_W_per_m_K": {"a": 13, "b": 13, "c": 5.3}, "isotopically_pure_conductivity_W_per_m_K": 10, "conductivity_in_100_nm_grains_W_per_m_K": 6.6, "conductivity_by_axis_within_one_100_nm_grain_W_per_m_K": {"a": 8.1, "b": 8.1, "c": 3.6}, "frequency_below_which_heat_is_carried_in_100_nm_grains_cm-1": {"50%": 95, "90%": 224}, "percent_of_heat_by_the_lowest_three_branches_in_100_nm_grains": 50, "lattice_thermal_diffusivity_mm2_per_s": 3.8, "isochoric_heat_capacity_MJ_per_m3_K": 2.73, "heat_carriers": {"median_free_path_nm": 39, "median_speed_km_per_s": 3.2, "median_lifetime_ps": 11, "percent_of_heat_capacity_that_carries_half_the_heat": 1.3}, "heat_carriers_along_the_best_direction": {"median_speed_km_per_s": 2.8, "median_lifetime_ps": 9.9, "percent_of_heat_capacity_that_carries_half_the_heat": 0.7}, "heat_carriers_along_the_worst_direction": {"median_speed_km_per_s": 1.9, "median_lifetime_ps": 15, "percent_of_heat_capacity_that_carries_half_the_heat": 0.55}, "frequency_below_which_heat_is_carried_cm-1": {"50%": 76, "90%": 174}, "percent_of_heat_by_frequency_cm-1": {"0 to 50": 21, "50 to 75": 28, "75 to 100": 16, "100 to 125": 13, "125 to 150": 9, "150 to 175": 2, "175 to 200": 2, "200 to 225": 1, "225 to 250": 2, "over 250": 5}, "percent_of_heat_by_branch": {"1": 14, "2": 28, "3": 19, "4": 5, "5": 12, "6": 8, "7 to 54": 13}, "modes_that_carry_the_most_heat": [{"branch": 2, "at": "q = (1/9, 0, 0)", "equivalent_wavevectors": 6, "frequency_cm-1": 31, "speed_km_per_s": 3.6, "lifetime_ps": 110, "percent_of_heat": 8.3}, {"branch": 3, "at": "q = (1/9, 0, 0)", "equivalent_wavevectors": 6, "frequency_cm-1": 55, "speed_km_per_s": 6.5, "lifetime_ps": 34, "percent_of_heat": 7.9}, {"branch": 3, "at": "q = (1/9, 0, 1/5)", "equivalent_wavevectors": 12, "frequency_cm-1": 62, "speed_km_per_s": 5.9, "lifetime_ps": 15, "percent_of_heat": 5.0}, {"branch": 2, "at": "q = (1/9, 0, 1/5)", "equivalent_wavevectors": 12, "frequency_cm-1": 35, "speed_km_per_s": 3.6, "lifetime_ps": 27, "percent_of_heat": 3.3}, {"branch": 1, "at": "q = (1/9, 0, 1/5)", "equivalent_wavevectors": 12, "frequency_cm-1": 33, "speed_km_per_s": 3.1, "lifetime_ps": 34, "percent_of_heat": 3.1}, {"branch": 3, "at": "q = (0, 0, 1/5)", "equivalent_wavevectors": 2, "frequency_cm-1": 33, "speed_km_per_s": 4.3, "lifetime_ps": 63, "percent_of_heat": 2.1}, {"branch": 2, "at": "q = (1/9, 0, 2/5)", "equivalent_wavevectors": 12, "frequency_cm-1": 52, "speed_km_per_s": 2.9, "lifetime_ps": 28, "percent_of_heat": 1.7}, {"branch": 5, "at": "q = (2/9, 0, 1/5)", "equivalent_wavevectors": 12, "frequency_cm-1": 110, "speed_km_per_s": 5.6, "lifetime_ps": 7.5, "percent_of_heat": 1.7}], "heat_capacity_weighted_anharmonic_linewidth_percent_of_frequency": 1.2, "cubic_forces_at_classical_thermal_displacements_percent_of_harmonic": 14, "four_phonon_percent_of_heat_carrying_phonons_scattering": 3, "tunnelling_percent_of_conductivity": 3}, "ground_state": {"method": "r²SCAN+U", "program": "dft", "energy_above_hull_meV_per_atom": 33, "magnetic_order": "ferrimagnetic"}, "notes_on_the_results": {"notes": ["In r²SCAN+U the crystal has no gap, or one of under 0.1 eV. Heat that electrons carry, which is most of a good metal's, is left out, and so is their scattering of phonons. In our test, InAs, InSb and black phosphorus, whose calculated gaps are under 0.1 eV, came within 13% of their measured conductivities. Cu, TiC and θ-TaN came within 15% of the lattice's part in published calculations that have that scattering, but W was 4 times as high. Al was about 2 to 3.5 times as high as published even without it. TiN, HfN, TaC and NbC, which were checked for their high values, were 4 to 9 times as high as published lattice parts.", "The conductivity would be 3% higher without four-phonon scattering, and unchanged in the relaxation-time approximation.", "Our own correction for the longest sound waves, which phono3py's mesh samples poorly, gives 13% of the conductivity.", "The grains' walls are taken to scatter every phonon. The conductivity in grains includes 0.33 W/(m K) of tunnelling, which was calculated again with the walls' scattering added to the modes' widths. The values by axis within one grain include tunnelling.", "Tunnelling isn't calculated again for the mean values without four-phonon scattering and with one isotope of each element, but is held at 0.33 W/(m K).", "By the fitted force constants, the lowest optical mode at Γ is 72 cm⁻¹, moving the atoms mostly perpendicular to c, with 39% of its kinetic energy on Te, 34% on Rh and 27% on O; and the lowest mode of the waves that double the cell, at A, is 47 cm⁻¹, moving the atoms mostly perpendicular to c, with 35% of its kinetic energy on Te, 29% on Rh and 26% on O. A mode can be low because its atoms are heavy, so these shares needn't show which atom is held most loosely.", "A separate calculation of its harmonic spectrum, by frozen waves, found no imaginary mode at its own wavevectors.", "The remaining notes are on the crystal's structure and ground state.", "The crystal comes out as a metal with its U, which suits insulators: a U favours moments, and an order of charges or orbitals that would open a gap can be missed."]}, "run_times": {"this_property": ["Drawing of randomly displaced supercells: 2 s on 4 vCPUs (Intel Xeon).", "r²SCAN+U single point, 82 runs (spin-polarised): from 32 s (54 atoms, 3×3×3 k-mesh) to 4.7 min (90 atoms, 18 k-points) on 16 vCPUs, summing to 2.1 h.", "phono3py and FourPhonon, phonon Boltzmann transport with three-phonon scattering and randomly sampled four-phonon processes, after a fit of force constants to given forces (18 atoms, 405 three-phonon q-points): 4.2 min on 16 vCPUs (AMD EPYC).", "Together these used 35 vCPU-hours."]}}